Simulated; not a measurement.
{"formula": "NaCaSmBr6", "space_group": "P-31c", "property": "refractive index and optical absorption", "method": {"name": "r²SCAN+rVV10 by independent particles, moved to HSE06's gap, without excitons, local fields, phonons or spin–orbit coupling", "program": "our DFT code", "known_error": "We have no test with 4f electrons held in the core, and in our tests on 54 other crystals with direct gaps over 1.2 eV, it missed the refractive index measured below the gap by 3% on average."}, "notes": ["The 4f electrons of Sm are held in the core, so every transition from or to them is missing, and the real crystal can absorb light below these onsets.", "The onsets rest on HSE06's gap, which is too narrow in such halides, and leave out excitons, which lower a real edge and so take back part of that error. In our tests on five, that gap lay from 1.5 eV under the measured edge of absorption to 0.3 above it.", "The remaining notes are on the crystal's structure and ground state.", "Sm is calculated as trivalent, with its 4f electrons held in the core, so their moment and levels are left out. Its PAW file is pslibrary's, regenerated with an added f projector that was set by agreement with VASP.", "Sm's empty 4f level may really lie below the conduction band, and narrow the gap.", "The gap in r²SCAN+rVV10 is usually too narrow, unless a real 4f level lies inside it."], "values": {"refractive_index_at_long_wavelengths": 1.8, "electronic_permittivity": 3.24, "refractive_index_at_589_nm": 1.84, "refractive_index_at_589_nm_by_polarisation": {"across c": 1.84, "along c": 1.82}, "birefringence_at_long_wavelengths": 0.018, "birefringence_at_589_nm": 0.02, "abbe_number": 30, "onset_of_direct_absorption_at_1_per_μm_eV": 5.39, "onset_above_band_gap_eV": 0.26, "onset_of_direct_absorption_at_10_per_μm_eV": 5.54, "direct_absorption_at_589_nm_per_μm": 0, "efficiency_of_an_ideal_solar_cell_0.5_μm_thick_by_direct_absorption_percent": 0.0}, "structure": {"cell": {"a": 7.251, "c": 12.828}, "sites": [["Na", "2b", 0, 0, 0], ["Ca", "2c", "1/3", "2/3", 0.25], ["Sm", "2d", "2/3", "1/3", 0.25], ["Br", "12i", 0.0029, 0.3477, 0.6247]], "relaxed_in": "r²SCAN+rVV10", "starting_structure": "a calculated one from the Alexandria database"}, "ground_state": {"method": "r²SCAN+rVV10", "program": "our DFT code", "energy_above_hull_meV_per_atom": 22, "magnetic_order_without_4f_moments": "none"}, "notes_on_the_results": {"notes": ["Every transition is moved up by 0.75 eV, which makes the least direct gap 5.28 eV, as in HSE06. The band gap in HSE06 is 5.13 eV, and without phonons nothing is absorbed between the two.", "The transition across r²SCAN+rVV10's least direct gap, at M, is forbidden or nearly so: its Kane energy 2|p|²/m is under 0.01 eV. The first transition at that point whose mean Kane energy is 1 eV or more lies 0.63 eV higher.", "The polarisations' onsets lie close together: their spread, from where one reaches 1 per μm to where all do, is 0.03 eV.", "Up to 12 eV, the mean ε₂, smoothed by 0.1 eV, has peaks of 4.3 at 6.1 eV and 5.2 at 8.2 eV."]}, "run_times": {"this_property": ["Our DFT code, HSE06 single point with band energies (18 atoms, 12 k-points, bands at 2 k-points): 1.9 min on 16 vCPUs (Intel Xeon).", "Our DFT code, r²SCAN+rVV10 single point with independent-particle optics (18 atoms, 48 k-points, 193 bands, k·p interpolation between the k-points): 2.5 min on 4 vCPUs (Intel Xeon).", "Our DFT code, r²SCAN+rVV10 single point with independent-particle optics (18 atoms, 48 k-points, 1 k-point for the optics, 75 empty bands): 50 s on 4 vCPUs (Intel Xeon).", "Together these used 43 vCPU-minutes."]}}